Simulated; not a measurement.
{"formula": "LiEuGaF6", "space_group": "P-31c", "property": "a calculation that gave no result", "of": {"calculation": "magnetocrystalline anisotropy", "settings": {"functional": "r2SCAN", "self-consistent": true}}, "method": {"name": "magnetocrystalline anisotropy, for the crystal as relaxed in r²SCAN", "program": "dft"}, "notes": ["The remaining notes are on the crystal's structure and ground state.", "r²SCAN can make the volume of a compound of divalent Eu 5% too small.", "Going by its formulas, the lowest mixture of competing phases holds more trivalent Eu than the crystal does. r²SCAN binds that ion too weakly, and so puts the crystal too low against that mixture, by up to about 30 meV per atom.", "r²SCAN puts europium's filled 4f states too high, so the real gap may be much wider than r²SCAN's.", "r²SCAN can choose the wrong magnetic order, or give one to a crystal that really has none."], "caution": "The crystal's structure or ground state is in some doubt; see the notes after the results.", "structure": {"cell": {"a": 5.144, "c": 10.447}, "sites": [["Li", "2c", "1/3", "2/3", 0.25], ["Eu", "2b", 0, 0, 0], ["Ga", "2d", "2/3", "1/3", 0.25], ["F", "12i", 0.0175, 0.3796, 0.6466]], "relaxed_in": "r²SCAN", "starting_structure": "a guess, made by putting other elements into another crystal's structure, and relaxing or resizing it with learned potentials"}, "ground_state": {"method": "r²SCAN", "program": "dft", "energy_above_hull_meV_per_atom": 45, "magnetic_order": "ferromagnetic", "kind_of_order_is_decided_in_this_method": false}, "notes_on_the_results": {"notes": ["The anisotropy is not settled, since the spins' response to spin–orbit coupling comes out unstable. An unstable response may be the method's fault, or the calculated collinear order may be no minimum.", "The remaining notes are on the crystal's structure and ground state.", "The magnetic order is undecided, since the lowest states are too close to rank with confidence.", "The gap depends on the order: in r²SCAN and on the same k-points, another state, with opposed spins and no net moment, has a gap that is 0.10 eV wider."]}, "run_times": {"this_calculation": ["r²SCAN single point with force-theorem magnetic anisotropy, stopped by an error, 3 runs (18 atoms, 75 k-points, spin-polarised): 29 to 60 s each on 16 vCPUs (Intel Xeon), summing to 2.1 min."]}}